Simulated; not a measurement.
{"formula": "SrGeAs2", "space_group": "I-42d", "property": "band gap under pressure", "method": {"name": "r²SCAN+rVV10, from cells of slightly less and more volume with the shape and atoms relaxed, at 0 K", "program": "dft", "known_error": "In our tests of r²SCAN on nine mostly stiff crystals without moments, the gap's dE/d ln V was on average 1.0 eV from the measured one and its dE/dP 7 meV per GPa, though a soft crystal's error per GPa can be many times that."}, "caution": "Some of these results are doubtful; see the notes after them.", "values": {"gap_slope_with_pressure_meV_per_GPa": -70.2, "gap_slope_with_log_volume_eV": 2.88, "least_direct_gap_slope_with_log_volume_eV": 0.0, "hydrostatic_bulk_modulus_GPa": 41.0}, "structure": {"cell": {"a": 7.201, "c": 8.122}, "sites": [["Sr", "4a", 0, 0, 0], ["Ge", "4b", 0, 0, 0.5], ["As", "8d", 0.3276, 0.25, 0.125]], "relaxed_in": "r²SCAN+rVV10", "starting_structure": "a calculated one from the Alexandria database"}, "ground_state": {"method": "r²SCAN+rVV10", "program": "dft", "energy_above_hull_meV_per_atom": 75, "band_gap_eV": 0.43, "magnetic_order": "none"}, "notes_on_the_results": {"notes": ["With 2% less and more volume (steps of 0.02 in ln V), and the shape and atoms relaxed, the pressure changes by +0.86 and −0.79 GPa, which is a bulk modulus of 41.0 GPa. Each 1% of volume changes a by 0.11% and c by 0.78%.", "The r²SCAN+rVV10 gap changes by −60 meV when squeezed and by +55 meV when stretched, so dE/d ln V is 2.88 eV and dE/dP is −70.2 meV per GPa.", "The least direct gap changes by −3 meV when squeezed and by −2 meV when stretched, so its dE/d ln V is 0.00 eV and its dE/dP is −0.1 meV per GPa. The two sides differ, so that slope is rough.", "In this method a strain lowers the structure's energy, so it is mechanically unstable, and these results are for it with its symmetry kept.", "A slope of under 1 eV in the volume is within the method's error, so even its sign is unsure.", "The remaining notes are on the crystal's structure and ground state.", "In r²SCAN+rVV10, a gap as narrow as this crystal's is often half the real one, or less."]}, "run_times": {"this_property": ["r²SCAN+rVV10 relaxation in a fixed cell, 5 runs (8 atoms, 192 k-points): from 6 s to 18 s (both of those: 3 steps) on 16 vCPUs, summing to 53 s.", "r²SCAN+rVV10 single point with band energies, 3 runs (8 atoms, 5×5×5 k-mesh, bands at 39 k-points): 23 to 24 s each on 4 vCPUs (Intel Xeon), summing to 70 s.", "Together these used 19 vCPU-minutes."]}}